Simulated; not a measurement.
{"formula": "Ag2MgInS4", "space_group": "I-4", "property": "optical response and colour of a metal", "method": {"name": "r²SCAN", "program": "dft", "known_error": "In our tests on 21 metals, its reflectance near 633 nm missed the measured one by 4 percentage points in the median, but by 19 to 28 in copper, TiN and AuAl₂, and in an earlier test by 38 in VN."}, "notes": ["The spectrum is that of independent particles, without local fields or spin–orbit coupling. The free electrons' damping isn't calculated, but taken as 0.1 eV. The transitions between bands are smeared by 0.1 eV, and their lifetimes, which would smooth peaks and dips, are left out.", "A reflectance is a flat surface's at normal incidence, and the colour is that of its mirror reflection in daylight. They and ε are means over polarisations. The film is free-standing and has that mean ε, and the sunlight is AM1.5G. The sphere is far smaller than the wavelength, and a value for a range is a mean over photon energy.", "r²SCAN puts the filled d bands of Ag too high, so any transitions from them begin too low, in a true metal by some tenths of an eV.", "The lowest plasmon is taken as the first energy at which ε₁ rises through zero with an ε₂ under 2, or under 5 if that zero is sharp. The strongest peak of energy loss can lie far higher. Over 8 eV ε₁ often grazes zero, so the plasmon can be many eV wide, and another zero could have counted. Its energy hasn't been tested against measurement."], "values": {"unscreened_plasma_energy_of_free_electrons_eV": 1.87, "polarisation_of_plasmon_and_onset": "none, as they are those of the mean ε", "lowest_plasmon_eV": 14.55, "interband_onset_eV": null, "reflectance_percent": {"450 nm": 16, "550 nm": 12, "633 nm": 11, "650 nm": 10}, "permittivity_at_633_nm": {"ε1": 3.7, "ε2": 0.69}, "interband_ε2": {"0.5 eV": 7.7, "0.75 eV": 6.2, "1 eV": 4.5, "1.25 eV": 2.1, "1.5 eV": 1.1, "2 eV": 0.72, "3 eV": 0.92, "5 eV": 4.1}, "colour_CIELAB": {"L*": 41, "a*": 1, "b*": -9, "C*": 9}, "sunlight_absorbed_by_an_opaque_piece_percent": 80, "daylight_through_a_10_nm_film_percent": 89, "width_of_hyperbolic_range_eV": 0.0, "absorption_of_a_small_sphere_in_water_um2_per_um3": {"400 to 700 nm": 2.8, "700 to 1350 nm": 12}, "mean_interband_ε2_from_800_to_2500_nm": 3.9}, "structure": {"cell": {"a": 5.835, "c": 11.131}, "sites": [["Ag", "2a", 0, 0, 0], ["Ag", "2c", 0, 0.5, 0.25], ["Mg", "2b", 0, 0, 0.5], ["In", "2d", 0, 0.5, 0.75], ["S", "8g", 0.2416, 0.2485, 0.6236]], "relaxed_in": "r²SCAN", "starting_structure": "a calculated one from the Alexandria database"}, "ground_state": {"method": "r²SCAN", "program": "dft", "energy_above_hull_meV_per_atom": 95, "magnetic_order": "none"}, "notes_on_the_results": {"notes": ["The free electrons' plasma energy is 1.87 eV (1.8 across c and 1.9 along c). The mean ε₁ first rises through zero at 1.23 eV, but with an ε₂ of 2.4 that is too damped to count as a plasmon. With such a loss a zero counts only if its width is under a fifth of its energy, and this one's width is 0.59 eV. The lowest zero that is sharp, or has little loss, is the plasmon at 14.55 eV. By axis, the lowest plasmons are: none under 8 eV (a zero at 0.88 eV is too damped) across c and 1.32 eV along c.", "Up to 8 eV, the mean ε₂ of the transitions between bands has local peaks of 0.85 at 2.2 eV, 3.2 at 4.1 eV and 7.1 at 6.7 eV. It is already over 1 at 0.3 eV, the lowest energy that is looked at, so no onset is given. But it falls under 1 higher up. Counting only energies below 5 eV, it stays there longest from 1.61 eV, and that stretch ends at 3.04 eV. A clear window, in which it stays under 1 just above the plasmon, is looked for only where the plasmon lies under 5 eV.", "Between 0.5 and 5 eV, a small sphere of it in water absorbs with its most prominent peak at 1.12 eV, where its cross-section for each volume is 26 μm² per μm³ and ε is −2.3 + 2.4i for the polarisation that absorbs most. The sphere's plasmon needs ε₁ near −3.5 and a small ε₂.", "From 0.88 eV to 1.05 eV, ε₁ is negative for one polarisation and positive for another, and that is the widest of several such stretches. But to count as hyperbolic it has to be larger in size than ε₂ in both, and no such range is 0.05 eV wide. Within that stretch it comes nearest at 0.96 eV, where ε is 0.96 + 5.0i across c and −4.4 + 4.2i along c."]}, "run_times": {"this_property": ["r²SCAN single point with independent-particle optics (8 atoms, 432 k-points, 97 bands, k·p interpolation between the k-points): 67 s on 4 vCPUs (AMD EPYC)."]}}